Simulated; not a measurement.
{"formula": "Fr2PuO4", "space_group": "I4/mmm", "property": "relaxed structure and formation energy", "method": {"name": "r²SCAN+U (U = 1 eV on Pu)", "program": "dft", "known_error": "On 18 oxides and halides of Np and Pu in our tests, each left out of the fit of its elements' energies, it missed measured formation enthalpies by 0.04 eV per atom on average, but, partly against estimated enthalpies, it put some halides 0.05 to 0.27 too low."}, "notes": ["DFT took every step of the relaxation. No distortion of lower symmetry was looked for, except any that an order of spins or orbitals brings, so the crystal may be unstable against one.", "The values with spin–orbit coupling rest on a further run, with no atom moved and the spins started along c. All the others leave it out.", "The hull is built from a list of measured and predicted phases of these elements, in the same method. Most of those were relaxed by a learned potential and then loosely by DFT, which in a few left the potential's cell as it was.", "The energies of the metals with a U, and of O₂, F₂ and Cl₂, each have a shift that is fitted to measured formation enthalpies.", "The density takes Pu's mass number as 244.", "A label such as O1 counts that element's sites, in the structure's order.", "The formation energy is relative to bcc Fr (a calculated form, as the solid has never been made), Pu's fitted energy and O₂'s fitted energy.", "Our list of phases has no other structure of this formula, so none was compared.", "Nearly all the compounds of Fr from which the hull is built are copies of like elements' compounds, so a missing competing phase is likelier than usual.", "The moments on plutonium are the spins alone, without the orbital moment, which opposes the spin and is usually as large or larger. The real moments on plutonium, and their order, may be quite different, or they may vanish.", "Francium and plutonium have no stable isotopes, so this crystal is radioactive.", "Its gap is called direct or indirect in the zone of the magnetic cell, which is twice as large as the crystal's primitive cell and folds its bands.", "The formation energy isn't corrected for spin–orbit coupling.", "In our tests on NpO₂ and PuO₂, the gap in r²SCAN+U was 0.9 to 1.4 eV too narrow (against the measured gaps in McCleskey et al., J. Appl. Phys. 113, 013515, 2013).", "r²SCAN+U can choose the wrong magnetic order, or give one to a crystal that really has none."], "caution": "Some of these results are doubtful; see the notes after them.", "structure": {"cell": {"a": 4.428, "c": 15.357}, "sites": [["Fr", "4e", 0, 0, 0.3484], ["Pu", "2a", 0, 0, 0], ["O", "4c", 0, 0.5, 0], ["O", "4e", 0, 0, 0.1215]], "relaxed_in": "r²SCAN+U (U = 1 eV on Pu)", "before_relaxation": {"source": "a guess, made by putting other elements into another crystal's structure, with its cell estimated from like compounds, by learned potentials and a fit to DFT's volumes", "space_group": "I4/mmm", "cell": {"a": 4.45, "c": 15.247}, "sites": [["Fr", "4e", 0, 0, 0.3468], ["Pu", "2a", 0, 0, 0], ["O", "4c", 0, 0.5, 0], ["O", "4e", 0, 0, 0.1265]]}}, "values": {"formation_energy_eV_per_atom": -2.378, "energy_above_hull_meV_per_atom": 0, "band_gap_eV": 1.16, "gap_is_direct": false, "least_direct_gap_eV": 1.43, "density_g_per_cm3": 8.32, "volume_Å3_per_atom": 21.51, "magnetic_order": "antiferromagnetic", "kind_of_order_is_decided_in_this_method": true, "net_moment_μB_per_formula_unit": 0.0, "band_gap_with_spin_orbit_eV": 1.13, "dimensions_of_bonding": 3, "is_polar": false, "nearest_neighbours_Å": {"Pu–O": 1.87, "Fr–O": 3.17}, "neighbours": {"Fr": "9 O (4 at 3.17, 4 at 3.21 and 1 at 3.49 Å)", "Pu": "6 O (2 at 1.87 and 4 at 2.21 Å, the nearest two 180° apart) [PuO₆ octahedron, uneven bonds]", "O1": "2 Pu at 2.21 Å (180° apart) and 4 Fr at 3.21 Å", "O2": "1 Pu at 1.87 Å and 5 Fr (4 at 3.17 and 1 at 3.49 Å)"}, "shortest_distances_of_other_pairs_Å": {"Fr–Pu": 3.9}, "lowest_mixture_of_other_formulas": [{"formula": "Fr5PuO6", "space_group": "C2/m", "share_of_atoms": 0.49, "formation_energy_eV_per_atom": -1.952, "structure_is_by_analogy": true}, {"formula": "Fr2Pu2O7", "space_group": "C2/m", "share_of_atoms": 0.449, "formation_energy_eV_per_atom": -2.525, "structure_is_by_analogy": true}, {"formula": "PuO2", "space_group": "Fm-3m", "share_of_atoms": 0.061, "formation_energy_eV_per_atom": -3.613, "structure_is_from": "the Materials Project"}], "energy_above_that_mixture_meV_per_atom": -67}, "notes_on_the_results": {"notes": ["Through its 6 O, Pu shares corners with 4 Pu (Pu–O–Pu 180°). That count leaves out Fr.", "The relaxed crystal is itself among the listed phases, one built by analogy with a form of Cs₂PuO₄.", "An order of the f orbitals strains the crystal by up to 0.3% and shifts atoms by up to 0.03 Å, which is averaged out in the structure that is given.", "Occupations of the f shells' natural orbitals, out of 1 for each spin, with U = 1 eV on Pu: Pu, majority 0.99 × 2, 0.61, 0.33, 0.31, 0.20, 0.18 and minority 0.46, 0.22 × 2, 0.14 × 2, 0.09, 0.00. These 5f orbitals are found without spin–orbit coupling, which would mix them, so the real states are combinations of them.", "The electrons with a U may settle in several states, and this is the lowest that a search found in this cell. The orbitals with a U have less symmetry than the starting structure, and the atoms were free to follow."]}, "run_times": {"relaxation_and_ground_state": ["r²SCAN+U single point, 15 runs: from 9 s (7 atoms, 72 k-points, light settings) to 1.7 min (7 atoms, 240 k-points, spin-polarised) on 4 vCPUs (Intel Xeon), summing to 8.5 min.", "r²SCAN+U single point, 4 runs (spin-polarised, light settings): from 13 s (14 atoms, 36 k-points) to 28 s (28 atoms, 24 k-points) on 16 vCPUs, summing to 76 s.", "r²SCAN+U search for the lowest filling of the orbitals, 3 runs (spin-polarised, light settings): from 16 s (14 atoms, 12 k-points) to 4.0 min (7 atoms, 25 k-points) on 4 vCPUs (Intel Xeon), summing to 8.0 min.", "r²SCAN+U relaxation (7 atoms, 147 k-points, spin-polarised, 8 steps): 5.8 min on 4 vCPUs (Intel Xeon).", "r²SCAN+U relaxation, 5 runs (spin-polarised): from 33 s (7 atoms, 240 k-points, 3 steps) to 1.7 min (14 atoms, 120 k-points, 5 steps) on 16 vCPUs, summing to 4.3 min.", "r²SCAN+U single point with band energies, 2 runs (14 atoms, 120 k-points, spin-polarised): 44 s (bands at 51 k-points) and 55 s (bands at 100 k-points) on 16 vCPUs (Intel Xeon).", "r²SCAN+U single point with band energies (14 atoms, 24 k-points, bands at 14 k-points, spin-polarised): 98 s on 4 vCPUs (Intel Xeon).", "r²SCAN+U+SOC single point with band energies (14 atoms, 24 k-points, bands at 14 k-points): 2.5 min on 16 vCPUs (Intel Xeon).", "Together these used 4.2 vCPU-hours."]}}